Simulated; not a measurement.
{"material": "Fm-3m LaH₂(111) on Fm-3m YSe(100)", "family": "joints between two conductors", "design": {"substrate": "YSe", "film": "LaH2", "fit": 1}, "method": "One abrupt interface between two stoichiometric slabs in vacuum, at 0 K, with the film strained to the substrate. Indices are on the axes of each space group's standard setting. Each crystal was relaxed beforehand in r²SCAN+rVV10 in VASP. The learned potential PET-MAD ranked its faces and endings, and with D3 chose the arrangement, and but for magnetic metals and some other magnets set the film's thinning and inner displacements and each slab's far face, which DFT holds as they are. r²SCAN+rVV10 in our DFT code (PAW, 480 eV, dipole correction) relaxed up to 6 Å on each side of the interface, and the same atoms of each slab alone, for up to three pairs of endings. The values are those of the pair with the highest work of separation less the cost of its two cuts, which is the potential's less what the bare slabs gain in DFT.", "check_against_measurements": {"summary": "The works were compared with published values for 30 pairs. The 6 pairs of solid elements, whose values rest on estimated surface energies, were 0.27 J/m² off (root mean square), but the 24 of a metal on a carbide, nitride or boride, mostly measured as liquid drops and then raised by 28% (the median by which the solid metals' calculated surface energies exceed their liquids' measured surface tensions), were 1.3 J/m² too high on average, and their differences hardly beat predicting none (1.15 against 1.26 J/m²). The work functions of 41 faces, nearly all of elements, were 0.31 eV off, and 0.11 eV too low on average. Works between other compounds, and the distance, are unchecked. About a fifth of the library was added after this comparison: most of its magnets, ordered alloys and semimetals, every crystal of over 24 atoms, and those with Pr, Nd or a noble gas.", "properties": {"work of separation": {"bar": "missed, with an error in a change of 1.18 J/m², against a bar of 0.45 and 1.44 for predicting no change", "least_change_taken_as_resolved": "1.45 J/m²"}, "contact potential": {"bar": "missed, with an error in a change of 0.41 eV, against a bar of 0.30 and 0.82 for predicting no change", "least_change_taken_as_resolved": "0.45 eV"}}}, "warnings": ["Nothing tests how far the two crystals would react in time, or whether this interface could be grown. Other faces, endings or oxygen contents can give very different values."], "caution": "Some of these results are doubtful; see the notes after them.", "substrate": {"formula": "YSe", "space_group": "Fm-3m", "lattice_lengths_A": [5.742, 5.742, 5.742], "face": "(100)", "cells_in_the_ending": 1, "outer_planes_before_relaxing": "YSe, YSe at 2.9 Å", "on_the_relaxed_bare_face": "each element's outermost atom lies at a depth of 0.0 Å for Se and 0.5 Å for Y", "bare_work_function_eV": 2.74}, "film": {"formula": "LaH2", "space_group": "Fm-3m", "lattice_lengths_A": [5.651, 5.651, 5.651], "face": "(111)", "cells_in_the_ending": 1, "outer_planes_before_relaxing": "H, La at 0.8 Å, H at 1.6 Å", "on_the_relaxed_bare_face": "each element's outermost atom lies at a depth of 0.0 Å for H and 0.9 Å for La", "note": "The lattice lengths are the unstrained crystal's, and the bare levels the strained film's.", "bare_work_function_eV": 2.6}, "fit": "6 cells of LaH₂(111) on 5 of YSe(100), with [10-1] along [011], in 82.4 Å² and 122 atoms; the film is strained by +1.6% and −2.2% in the plane and +0.3% along its normal", "values": {"work_of_separation_J_per_m2": 0.98, "shortest_distance_across_A": 2.13, "contact_potential_eV": -0.14}, "standard_errors": {}, "definitions": {"work_of_separation_J_per_m2": "The energy to part the interface into two relaxed slabs, with the film still strained.", "shortest_distance_across_A": "The shortest distance between an atom of the substrate and one of the film.", "contact_potential_eV": "The film's work function less the substrate's, on the bare faces that join."}, "search": ["the learned potential PET-MAD, with D3's dispersion, relaxed 32 placings, and has a work of separation of 0.95 J/m² for this one", "YSe ends, before relaxing and in one cell of its face, in YSe, YSe at 2.9 Å", "LaH₂ ends, before relaxing and in one cell of its face, in H, La at 0.8 Å, H at 1.6 Å"], "other_endings": [], "bonding": "shortest distance across 2.13 Å (H–Y, the film's atom first); contacts within 1.17 times their covalent radii and 0.7 Å of both atoms' shortest: H–Y 6.1 per nm² at 2.13–2.38 Å, La–Se 10.9 per nm² at 3.04–3.53 Å", "structure": {"cell_A": [[4.06, 0.0, 0.0], [0.0, 20.299, 0.0], [0.0, 0.0, 38.4]], "symbols": "Y Se Y Se Y Se Y Se Y Se Y Se Y Se Y Se Y Se Y Se Y Se Y Se Y Se Y Se Y Se Y Se Y Se Y Se Y Se Y Se Y Se Y Se Y Se Y Se Y Se H La H H La H H La H H La H H La H H La H H La H H La H H La H H La H H La H H La H H La H H La H H La H H La H H La H H La H H La H H La H H La H H La H H La H H La H", "substrate_atoms": 50, "positions_from_the_learned_potential_A": [[4.06, 20.3, 6.94], [2.03, 2.03, 6.54], [2.03, 2.02, 9.51], [4.06, 20.29, 9.66], [0.0, 0.0, 12.45], [2.03, 2.03, 12.45], [2.06, 2.06, 15.5], [0.03, 0.02, 15.33], [0.25, 20.19, 18.16], [2.17, 2.03, 18.51], [4.06, 4.06, 6.94], [2.03, 6.09, 6.54], [2.03, 6.08, 9.51], [4.06, 4.06, 9.66], [0.0, 4.06, 12.45], [2.03, 6.09, 12.45], [2.02, 6.09, 15.55], [0.01, 4.07, 15.25], [4.02, 4.19, 18.05], [1.93, 6.25, 18.6], [4.06, 8.12, 6.94], [2.03, 10.15, 6.54], [2.03, 10.14, 9.51], [4.06, 8.12, 9.66], [4.06, 8.12, 12.45], [2.03, 10.15, 12.45], [2.02, 10.15, 15.27], [4.04, 8.11, 15.26], [3.96, 8.25, 18.04], [1.93, 10.22, 18.09], [4.06, 12.18, 6.94], [2.03, 14.21, 6.54], [2.03, 14.2, 9.51], [4.06, 12.18, 9.66], [0.0, 12.18, 12.45], [2.03, 14.21, 12.45], [2.03, 14.21, 15.44], [4.05, 12.19, 15.2], [3.98, 12.19, 17.96], [1.98, 14.16, 18.43], [4.06, 16.24, 6.94], [2.03, 18.27, 6.54], [2.03, 18.26, 9.51], [4.06, 16.23, 9.66], [0.0, 16.24, 12.45], [2.03, 18.27, 12.45], [2.06, 18.27, 15.33], [0.01, 16.24, 15.26], [4.05, 16.14, 18.05], [2.13, 18.15, 18.17], [1.59, 14.85, 31.86], [1.59, 17.13, 30.96], [3.62, 16.02, 30.23], [1.59, 17.14, 28.62], [3.62, 16.04, 27.77], [1.59, 14.94, 26.94], [3.62, 16.03, 25.31], [1.61, 14.94, 24.45], [1.57, 17.24, 23.63], [1.66, 15.01, 21.96], [1.56, 17.4, 21.19], [3.72, 16.18, 20.28], [3.62, 11.46, 31.86], [3.62, 13.74, 30.96], [1.59, 12.64, 30.23], [3.62, 13.76, 28.62], [1.59, 12.65, 27.77], [3.62, 11.56, 26.94], [1.59, 12.65, 25.31], [3.65, 11.55, 24.47], [3.65, 13.84, 23.62], [3.7, 11.51, 22.12], [3.72, 13.87, 21.2], [3.89, 11.78, 20.05], [1.59, 8.08, 31.86], [1.59, 10.36, 30.96], [3.62, 9.26, 30.23], [1.59, 10.37, 28.62], [3.62, 9.27, 27.77], [1.59, 8.18, 26.94], [3.62, 9.27, 25.31], [1.62, 8.17, 24.49], [1.62, 10.43, 23.6], [1.7, 8.2, 21.98], [1.71, 10.43, 21.11], [3.82, 9.0, 20.24], [3.62, 4.7, 31.86], [3.62, 6.98, 30.96], [1.59, 5.87, 30.23], [3.62, 6.99, 28.62], [1.59, 5.89, 27.77], [3.62, 4.79, 26.94], [1.59, 5.88, 25.31], [3.62, 4.77, 24.58], [3.66, 7.05, 23.67], [3.71, 4.61, 22.25], [3.74, 6.84, 21.29], [1.71, 5.91, 22.07], [1.59, 1.31, 31.86], [1.59, 3.59, 30.96], [3.62, 2.49, 30.23], [1.59, 3.61, 28.62], [3.62, 2.5, 27.77], [1.59, 1.41, 26.94], [3.62, 2.5, 25.31], [1.54, 1.4, 24.52], [1.59, 3.69, 23.72], [1.26, 1.53, 22.1], [1.68, 3.71, 21.3], [3.79, 4.44, 20.17], [3.62, 18.23, 31.86], [3.62, 0.21, 30.96], [1.59, 19.41, 30.23], [3.62, 0.22, 28.62], [1.59, 19.42, 27.77], [3.62, 18.33, 26.94], [1.59, 19.42, 25.31], [3.61, 18.32, 24.48], [3.55, 0.32, 23.76], [3.56, 18.41, 22.05], [3.23, 0.38, 21.4], [1.05, 19.76, 20.32]], "relaxed_positions_A": [[4.06, 20.3, 6.94], [2.03, 2.03, 6.54], [2.03, 2.02, 9.51], [4.06, 20.29, 9.66], [0.0, 0.0, 12.45], [2.03, 2.03, 12.45], [2.02, 2.03, 15.51], [-0.01, -0.01, 15.28], [0.15, 20.06, 18.08], [2.06, 1.86, 18.46], [4.06, 4.06, 6.94], [2.03, 6.09, 6.54], [2.03, 6.08, 9.51], [4.06, 4.06, 9.66], [0.0, 4.06, 12.45], [2.03, 6.09, 12.45], [1.99, 6.04, 15.77], [-0.02, 4.05, 15.3], [3.97, 4.01, 18.16], [1.92, 6.12, 18.89], [4.06, 8.12, 6.94], [2.03, 10.15, 6.54], [2.03, 10.14, 9.51], [4.06, 8.12, 9.66], [4.06, 8.12, 12.45], [2.03, 10.15, 12.45], [1.99, 10.08, 15.34], [4.02, 8.03, 15.27], [3.96, 8.21, 18.08], [1.94, 10.18, 18.15], [4.06, 12.18, 6.94], [2.03, 14.21, 6.54], [2.03, 14.2, 9.51], [4.06, 12.18, 9.66], [0.0, 12.18, 12.45], [2.03, 14.21, 12.45], [2.0, 14.15, 15.54], [4.03, 12.13, 15.2], [3.98, 12.16, 17.98], [1.96, 14.11, 18.57], [4.06, 16.24, 6.94], [2.03, 18.27, 6.54], [2.03, 18.26, 9.51], [4.06, 16.23, 9.66], [0.0, 16.24, 12.45], [2.03, 18.27, 12.45], [2.02, 18.25, 15.37], [-0.02, 16.19, 15.24], [4.02, 16.07, 18.04], [2.08, 18.06, 18.19], [1.64, 14.95, 31.87], [1.64, 17.22, 30.97], [3.66, 16.12, 30.24], [1.64, 17.24, 28.63], [3.67, 16.14, 27.77], [1.64, 15.04, 26.95], [3.67, 16.13, 25.32], [1.65, 15.06, 24.46], [1.63, 17.35, 23.63], [1.71, 15.15, 21.97], [1.62, 17.53, 21.21], [3.78, 16.26, 20.28], [3.67, 11.56, 31.87], [3.67, 13.84, 30.97], [1.63, 12.74, 30.24], [3.67, 13.85, 28.63], [1.64, 12.75, 27.77], [3.67, 11.66, 26.95], [1.64, 12.75, 25.32], [3.68, 11.65, 24.46], [3.69, 13.95, 23.64], [3.76, 11.62, 22.11], [3.76, 13.98, 21.26], [3.99, 11.89, 20.09], [1.64, 8.18, 31.87], [1.64, 10.46, 30.97], [3.66, 9.36, 30.24], [1.64, 10.47, 28.63], [3.67, 9.37, 27.77], [1.64, 8.27, 26.95], [3.67, 9.36, 25.32], [1.66, 8.29, 24.52], [1.66, 10.54, 23.62], [1.75, 8.3, 22.01], [1.75, 10.5, 21.17], [3.87, 9.07, 20.24], [3.67, 4.8, 31.87], [3.67, 7.07, 30.97], [1.63, 5.97, 30.24], [3.67, 7.09, 28.63], [1.64, 5.99, 27.77], [3.67, 4.89, 26.95], [1.64, 5.98, 25.32], [3.66, 4.86, 24.58], [3.7, 7.18, 23.76], [3.78, 4.78, 22.18], [3.8, 7.03, 21.42], [1.76, 6.04, 22.36], [1.64, 1.41, 31.87], [1.64, 3.69, 30.97], [3.66, 2.59, 30.24], [1.64, 3.7, 28.63], [3.67, 2.6, 27.77], [1.64, 1.51, 26.95], [3.67, 2.6, 25.32], [1.59, 1.51, 24.52], [1.64, 3.79, 23.73], [1.33, 1.66, 22.09], [1.74, 3.89, 21.33], [3.82, 3.29, 20.27], [3.67, 18.33, 31.87], [3.67, 0.31, 30.97], [1.63, 19.51, 30.24], [3.67, 0.32, 28.63], [1.64, 19.52, 27.77], [3.67, 18.42, 26.95], [1.64, 19.51, 25.32], [3.66, 18.44, 24.47], [3.61, 0.43, 23.68], [3.61, 18.61, 22.0], [3.34, 0.63, 21.33], [1.05, 19.83, 20.27]], "largest_force_eV_per_A": 0.031}, "notes_on_the_results": {"warnings": ["The joined cell has rearranged, moving an atom of H in LaH₂ by 2.0 Å, and another search could end elsewhere."]}, "run_times": ["structure search with the learned potential PET-MAD and D3 (122 atoms): 156 s on 16 vCPUs (Intel Xeon).", "r²SCAN+rVV10 relaxation of a slab in our DFT code, 3 runs (50 to 122 atoms): 60 to 527 s each on 16 vCPUs (AMD EPYC).", "r²SCAN+rVV10 single point of a slab in our DFT code, 3 runs (50 to 122 atoms): 38 to 187 s each on 16 vCPUs (AMD EPYC, Intel Xeon)."]}